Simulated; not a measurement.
{"formula": "BaCaTe4", "space_group": "P4/nbm", "property": "electronic permittivity and Born charges", "method": {"name": "HSE06 perturbation theory, with the ions held, on the structure from r²SCAN+rVV10", "program": "dft", "known_error": "In our tests of HSE06 on 19 crystals without moments, the electronic permittivity was typically 2% from the measured one, and at worst 35% too low."}, "notes": ["The indices and the reflectance, at normal incidence, hold well below the gap and above the vibrations, and the polarisability is by Clausius and Mossotti's relation. A single permittivity is a mean over directions, and the single index and the reflectance follow from the mean electronic permittivity. The principal indices are listed lowest first, and the birefringence is their spread.", "Tensors have x along a and y in the plane of a and b, and a Born tensor is that of the atom at its site's listed position, with a row for each direction of the field.", "The structure's stability wasn't tested in HSE06.", "The values leave out spin–orbit coupling."], "caution": "Some of these results are doubtful; see the notes after them.", "structure": {"origin_choice": 2, "cell": {"a": 7.005, "c": 8.461}, "sites": [["Ba", "2a", 0.25, 0.25, 0], ["Ca", "2b", 0.25, 0.25, 0.5], ["Te", "8m", 0.1091, 0.8909, 0.2734]], "relaxed_in": "r²SCAN+rVV10", "starting_structure": "a calculated one from the Alexandria database"}, "values": {"electronic_permittivity": 8.17, "refractive_index": 2.86, "principal_refractive_indices": [2.4, 3.062, 3.062], "birefringence": 0.661, "reflectance_below_the_gap": 0.232, "electronic_polarisability_Å3_per_formula_unit": 34.9, "electronic_permittivity_tensor": [[9.37, 0, 0], [0, 9.37, 0], [0, 0, 5.76]], "born_charges_e": [{"site": "Ba", "mean": 2.7, "tensor": [[2.47, 0, 0], [0, 2.47, 0], [0, 0, 3.17]]}, {"site": "Ca", "mean": 2.58, "tensor": [[2.66, 0, 0], [0, 2.66, 0], [0, 0, 2.43]]}, {"site": "Te", "mean": -1.32, "tensor": [[-1.28, -0.99, -0.07], [-0.99, -1.28, 0.07], [-0.01, 0.01, -1.4]]}]}, "ground_state": {"method": "r²SCAN+rVV10", "program": "dft", "energy_above_hull_meV_per_atom": 34, "magnetic_order": "none"}, "notes_on_the_results": {"notes": ["Where the gap without exact exchange is narrow or closed, as it is here, HSE06's electronic permittivity can be far off.", "The remaining notes are on the crystal's structure and ground state.", "In r²SCAN+rVV10, a gap as narrow as this crystal's is often half the real one, or less."]}, "run_times": {"this_property": ["HSE06 single point (12 atoms, 3×3×3 k-mesh): 25 s on 16 vCPUs (Intel Xeon).", "HSE06 DFPT permittivity and Born charges with their ground state (12 atoms, 3×3×3 k-mesh, further k-points of its own for the field's response): 3.9 min on 32 vCPUs (AMD EPYC).", "Together these used 2.2 vCPU-hours."]}}